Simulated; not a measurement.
{"formula": "CsRbGeSeS2", "space_group": "C2/m", "property": "orbital make-up of the electronic states", "method": {"name": "r²SCAN+rVV10, with Löwdin's projections of the states", "program": "our DFT code", "known_error": "In our tests on 61 crystals, our DFT code and VASP agreed within 0.05 eV on a centre and 1 point on a share nine times in ten, but another choice of orbitals often changes a share by 10 to 60% of itself, and typically moves a centre by 0.1 eV, or by 0.3 for an early metal's d and 0.7 for a metal's p."}, "notes": ["Our DFT code projects the states on free atoms' orbitals, made orthogonal by Löwdin's method, and our own script averages over energy, so counts and shares are approximate.", "A shell's centre is the mean energy of the middle 80% of its filled states, over all its element's atoms, and its marks are the means around their 10% and 90% points. Its count includes its share of the bonds, so a formally empty shell has one too.", "Energies are from the valence-band top, and states are counted down to −17 eV. A shell may have gaps between its marks, so its centre is a mean and needn't be a level. Weight in a distant band can pull a mark far out, and the centre too.", "The shares of the highest filled and the lowest empty state are means over any states that are degenerate with them. Those within 0.3 eV can differ, since a flatter band nearby can outweigh that state.", "The rest of the states lies in shells that aren't named, such as most elements' outer s, or in no orbital, as between the atoms. Most metals' empty p shells aren't projected on, so their neighbours' counts and shares take in part of that weight.", "The empty d shell of Cs isn't projected on, so the other atoms' shares take in part of that weight.", "These states are calculated without spin–orbit coupling, which would split Cs 5p, Rb 4p and Se 4p.", "The remaining notes are on the crystal's structure and ground state.", "The gap in r²SCAN+rVV10 is typically 20 to 30% too narrow, by our tests."], "values": {"filled_shells": {"Cs 5p": {"electrons_per_atom": 6.0, "centre_eV": -7.59, "lower_mark_eV": -7.7, "upper_mark_eV": -7.3}, "Rb 4p": {"electrons_per_atom": 6.0, "centre_eV": -10.15, "lower_mark_eV": -10.2, "upper_mark_eV": -10.1}, "Ge 4s": {"electrons_per_atom": 1.2, "centre_eV": -9.52, "lower_mark_eV": -14.2, "upper_mark_eV": -6.3}, "Ge 4p": {"electrons_per_atom": 2.2, "centre_eV": null, "lower_mark_eV": null, "upper_mark_eV": -2.4}, "Se 4p": {"electrons_per_atom": 4.9, "centre_eV": -0.99, "lower_mark_eV": -3.9, "upper_mark_eV": -0.2}, "S 3p": {"electrons_per_atom": 4.8, "centre_eV": -1.78, "lower_mark_eV": -5.0, "upper_mark_eV": -0.4}}, "shares_within_0.3_eV_of_the_valence_band_top_percent": {"Se 4p": 63, "S 3p": 33, "the rest": 3}, "shares_within_0.3_eV_of_the_conduction_band_bottom_percent": {"S 3p": 35, "Ge 4s": 29, "Se 4p": 10, "Ge 4p": 9, "the rest": 17}, "shares_of_the_highest_filled_state_percent": {"Se 4p": 72, "S 3p": 24, "the rest": 3}, "shares_of_the_lowest_empty_state_percent": {"S 3p": 32, "Ge 4s": 29, "Ge 4p": 10, "Se 4p": 7, "the rest": 22}}, "structure": {"cell": {"a": 13.922, "b": 7.115, "c": 10.045, "beta": 127.04}, "sites": [["Cs", "4i", 0.196, 0, 0.8115], ["Rb", "4i", 0.4148, 0, 0.6483], ["Ge", "4i", 0.1185, 0, 0.1856], ["Se", "4i", 0.3051, 0, 0.2431], ["S", "4g", 0, 0.2363, 0], ["S", "4i", 0.1149, 0, 0.3969]], "relaxed_in": "r²SCAN+rVV10", "starting_structure": "a calculated one from the Open Quantum Materials Database"}, "ground_state": {"method": "r²SCAN+rVV10", "program": "our DFT code", "energy_above_hull_meV_per_atom": 6, "magnetic_order": "none"}, "notes_on_the_results": {"notes": ["Part of Ge 4p lies far down, among the s bands, which pull its lower mark down to −12.2 eV, and can pull its centre too, which comes out at −5.71 eV, so neither is given as a value.", "The highest energy at which Cs 5p holds most of the states is −7.44 eV, and the next band begins 0.15 eV above that. The highest energy at which Rb 4p holds most of the states is −9.99 eV, and the next band begins 2.10 eV above that."]}, "run_times": {"this_property": ["Our DFT code, r²SCAN+rVV10 single point with density of states (12 atoms, 5×5×5 k-mesh, 10×10×10 k-mesh for the density of states): 96 s on 16 vCPUs (Intel Xeon)."]}}